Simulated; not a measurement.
{"formula": "Cu2Au6Al", "space_group": "C2/m", "property": "electric field gradients and quadrupole couplings", "method": {"name": "r²SCAN", "program": "dft", "known_error": "These runs use's own PAW data, which differ from the ground state's."}, "notes": ["The gradients are for atoms at rest. Vzz is the tensor's principal value of largest size. A coupling is the size of eQVzz/h, for the isotope's tabulated quadrupole moment Q (Stone, IAEA, INDC(NDS)-0833, 2021). A site's number counts its element's sites in the structure's order.", "Spin–orbit coupling is left out, which can move the gradients at and beside Au. In our tests it moved some heavy elements' by next to nothing, and Bi's in Bi₂Se₃ by over half."], "caution": "Some of these results are doubtful; see the notes after them.", "values": {"sites": {"Cu": {"Vzz_1e21_V_per_m2": -0.7, "asymmetry": 0.37, "isotope": "63Cu", "quadrupole_coupling_size_MHz": 3.7, "highest_NQR_line_MHz": 1.89}, "Au1": {"Vzz_1e21_V_per_m2": 9.95, "asymmetry": 0.1, "Vzz_axis": "towards a neighbouring Al", "isotope": "197Au", "quadrupole_coupling_size_MHz": 132, "highest_NQR_line_MHz": 65.9}, "Au2": {"Vzz_1e21_V_per_m2": -3.86, "asymmetry": 0.43, "Vzz_axis": "along a", "isotope": "197Au", "quadrupole_coupling_size_MHz": 51.0, "highest_NQR_line_MHz": 26.3}, "Au3": {"Vzz_1e21_V_per_m2": 10.4, "asymmetry": 0.52, "Vzz_axis": "at 50° to its shortest bond (to Al)", "isotope": "197Au", "quadrupole_coupling_size_MHz": 137, "highest_NQR_line_MHz": 71.5}, "Al": {"Vzz_1e21_V_per_m2": 1.45, "asymmetry": 0.7, "isotope": "27Al", "quadrupole_coupling_size_MHz": 5.15, "highest_NQR_line_MHz": 1.43}}}, "structure": {"cell": {"a": 8.63, "b": 4.1, "c": 8.35, "beta": 104.15}, "sites": [["Cu", "4i", 0.3236, 0, 0.7681], ["Au", "4i", 0.0027, 0, 0.3123], ["Au", "4i", 0.3347, 0, 0.4422], ["Au", "4i", 0.3432, 0, 0.0937], ["Al", "2a", 0, 0, 0]], "relaxed_in": "r²SCAN", "starting_structure": "a calculated one from the Alexandria database"}, "ground_state": {"method": "r²SCAN", "program": "dft", "energy_above_hull_meV_per_atom": 23, "magnetic_order": "none"}, "notes_on_the_results": {"notes": ["At Au2, a coarser mesh of k-points changes the gradient by 7%.", "By Löwdin's projections in the DFT code, Au1's d orbitals hold 9.73 electrons, and dxy + dx²−y² − (dxz + dyz)/2 − dz² is +0.04, with z along the axis of Vzz; Au2's d orbitals hold 9.77 electrons, and dxy + dx²−y² − (dxz + dyz)/2 − dz² is +0.01, with z along the axis of Vzz; Au3's d orbitals hold 9.68 electrons, and dxy + dx²−y² − (dxz + dyz)/2 − dz² is 0.00, with z along the axis of Vzz. These counts move charge from anions to cations, so they compare only between sites with like neighbours, and to about 0.03 electron. A positive imbalance makes Vzz more positive, but uneven p orbitals, which aren't counted, often outweigh it.", "The gradient at Au1, Au2 and Au3 is less sure than the known error says. Those of linear gold(I) were 11 to 38% too small, and those of square-planar gold(III) up to 1.9 mm/s off, most of all where the measured one is near zero.", "At Cu and Al, a coarser mesh of k-points may change the gradient by up to a quarter, or by 0.04 × 10²¹ V/m² where it is small.", "The remaining notes are on the crystal's structure and ground state.", "The crystal lies 23 meV per atom above another structure of this formula, one built by analogy with a form of Pd₆Cu₂Al, in space group Fmmm."]}, "run_times": {"this_property": ["r²SCAN single point with electric field gradients (9 atoms, 2,800 k-points): 68 s on 16 vCPUs (Intel Xeon).", "r²SCAN single point with electric field gradients on a coarser k-mesh as a check (9 atoms, 1,296 k-points): 62 s on 4 vCPUs (Intel Xeon).", "r²SCAN single point (9 atoms, 576 k-points): 19 s on 16 vCPUs (Intel Xeon).", "Together these used 27 vCPU-minutes."]}}